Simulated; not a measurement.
{"material": "amorphous SiO₂/largely crystalline HfO₂ with an oxide layer of U", "family": "dipole layers between amorphous silica and largely crystalline hafnia", "design": {"dopant": "U", "codopant": null, "share": 50}, "added_cations_1e14_per_cm2": {"U": 7.26}, "method": "Learned potentials made this structure. NEP89 quenched the two films, and PET-MAD relaxed them, and then, with every mass set to 25 u, melted the middle of the stack at 5000 K, held it at 3200 K for 4.5 ps, cooled it to 1400 K in 9 ps and then to 100 K, and relaxed it. r²SCAN at 500 eV (PAW, Γ point, dipole correction) then relaxed it for up to 12 steps, towards 0.12 eV/Å. Atoms tagged 0 stayed where the potentials put them, and those tagged 2 moved as one body. The undoped stacks' and crystalline oxides' values were calculated beforehand in the DFT code, with the same PAW files. A threshold shift is the vacuum step of a blank, which is the same stack with a layer of HfO₂, less this stack's.", "check_against_measurements": "This method missed its check: for six elements, differences between mean shifts were 0.32 V off, where 0.25 was allowed and predicting no change gives 0.44. That supports a large change's direction, and not its size. The other quantities are unchecked. No measured shift was compared for U.", "limits": "There is no silicon channel, gate metal or fixed charge, and the layer was put at the interface by hand. The potentials have no explicit long-range electrostatics. PET-MAD's energies favour large dipoles more than r²SCAN's do, so it probably exaggerates differences between layers. The slab's free faces can set its gap. The melt's height is fixed by an assumed volume for each oxide, which the added thickness mostly repeats.", "note": "This is one small glass. Its step scatters from glass to glass by 0.6 to 1.2 V, depending on the layer, so only the mean of many is a prediction. A state's shares are as the DFT code divides it among the atoms, and another division would give other shares.", "zero_of_the_shifts": "The blank only adds HfO₂ to HfO₂, which should shift nothing, yet its vacuum step lies 0.26 ± 0.05 V from that of the stack with no layer, for an unknown cause. So the zero of these shifts is unsure by about that much, and those from the blank were mostly more negative than the measured ones.", "threshold_shift_of_all_cells_V": {"mean": -0.264, "standard_error": 0.067, "cells": 119, "mean_from_the_stack_with_no_layer": -0.005}, "r2SCAN": {"vacuum_step_hafnia_less_silica_eV": -3.43, "slab_gap_eV": 0.773, "highest_filled_state_shares": {"Si": 0.03, "O": 0.83, "Hf": 0.0, "U": 0.14}, "lowest_empty_state_shares": {"Si": 0.0, "O": 0.14, "Hf": 0.01, "U": 0.85}, "threshold_shift_V": 1.736, "largest_force_left_eV_per_angstrom": 0.143, "dopants": {"U": {"effective_coordination_number": 4.13, "oxygen_bond_angstrom": 1.986, "share_of_its_oxygens_on_Si": 0.29, "share_of_its_oxygens_on_Hf": 0.49}}, "Si_O_Si_bridges": 42, "oxygens_on_one_Si": 12, "O_O_bonds": 0}, "structure_from_the_learned_potentials": {"cell_angstrom": [10.5, 10.5, 31.0], "elements": "Si O O O O O Si O O O O O Si Si O Si O O O Si O O O Si O Si Si Si O O Si Si O Si Si Si O O O Si Si O Si O O Si O O O O O Si O Si O O O O Si O Si O Si O O O O O O O O O O O O O O O Hf Hf O O O O O Hf Hf Hf Hf O O O O O O O Hf O Hf Hf O Hf O Hf Hf O O O O O Hf O O O O O O Hf O O O Hf O O Hf Hf O Hf O O Hf O Hf Hf O Hf O O O O O O Hf Hf U O O O O O O O O O O O U O O O O U O U O O U U O O O U O O U O", "tags": "11011111001111111000010010000111011000100000100000101010101000101110011111122212122121211121221121222221222111211212211212111112221221221112221111111111111111111111111111111111", "positions_angstrom": [[9.801, 2.23, 11.512], [10.04, 5.622, 11.274], [5.498, 1.942, 7.891], [2.728, 5.526, 14.906], [0.102, 2.003, 10.116], [3.51, 8.109, 9.71], [2.446, 6.928, 9.529], [5.465, 8.993, 17.341], [8.62, 5.064, 6.791], [3.021, 6.167, 8.097], [0.408, 10.438, 13.788], [8.718, 3.408, 11.1], [4.857, 8.456, 10.509], [6.363, 1.738, 13.446], [5.672, 4.27, 15.32], [9.015, 5.059, 15.724], [6.54, 7.209, 19.996], [2.45, 4.68, 5.888], [6.457, 4.384, 8.12], [3.416, 8.642, 6.352], [3.221, 0.674, 7.531], [8.381, 5.619, 9.287], [1.993, 8.897, 7.148], [6.089, 3.212, 7.068], [6.372, 1.684, 21.327], [8.752, 9.887, 7.413], [2.376, 6.126, 6.582], [6.188, 8.374, 7.903], [5.011, 3.895, 6.065], [3.956, 1.538, 10.015], [0.576, 6.745, 11.806], [4.029, 0.8, 11.501], [9.232, 0.253, 6.114], [8.639, 5.024, 10.788], [1.203, 6.028, 14.853], [0.744, 7.982, 7.674], [3.233, 3.182, 7.884], [9.786, 8.64, 7.586], [0.997, 7.576, 9.18], [7.53, 5.58, 7.907], [8.826, 3.444, 6.692], [0.48, 1.343, 7.731], [0.002, 1.269, 6.171], [3.533, 9.895, 5.322], [2.01, 6.367, 10.998], [3.462, 3.5, 6.284], [7.404, 2.807, 6.221], [4.726, 8.61, 7.285], [8.807, 0.345, 8.732], [3.287, 2.171, 5.377], [5.966, 6.095, 13.559], [3.953, 1.818, 8.432], [0.195, 2.532, 12.786], [2.821, 0.724, 5.924], [0.879, 6.478, 13.366], [9.991, 2.781, 5.764], [2.578, 0.756, 12.165], [9.069, 2.975, 8.234], [6.526, 6.836, 12.204], [6.768, 6.92, 7.485], [9.789, 1.638, 8.791], [0.836, 6.633, 6.744], [6.587, 4.664, 13.987], [7.237, 9.408, 7.239], [4.664, 9.83, 11.286], [9.231, 0.632, 11.597], [5.054, 3.731, 17.672], [3.229, 7.18, 5.671], [1.272, 0.677, 5.41], [7.364, 5.588, 11.594], [8.12, 4.966, 14.396], [6.103, 8.617, 9.475], [3.801, 8.942, 22.012], [2.247, 1.565, 18.25], [8.802, 6.538, 16.402], [10.176, 5.409, 25.629], [2.119, 5.415, 25.668], [7.687, 3.667, 23.86], [2.485, 1.86, 20.235], [0.971, 0.159, 25.249], [9.085, 1.995, 21.963], [10.213, 3.658, 23.672], [2.12, 8.908, 25.668], [7.942, 8.556, 18.234], [4.92, 5.421, 25.61], [10.39, 0.175, 21.564], [3.551, 8.914, 24.134], [10.439, 3.67, 21.555], [3.886, 4.861, 16.309], [8.795, 0.122, 20.219], [4.922, 1.92, 25.612], [1.272, 7.272, 19.871], [10.213, 7.161, 23.672], [4.962, 7.166, 23.652], [1.074, 1.96, 21.746], [1.325, 0.1, 20.157], [8.804, 5.416, 24.156], [0.207, 5.539, 18.107], [8.803, 1.917, 24.156], [0.971, 7.161, 25.251], [7.689, 7.168, 23.861], [6.212, 0.169, 25.244], [4.92, 8.918, 25.608], [2.489, 8.93, 20.356], [0.972, 3.66, 25.251], [2.433, 0.161, 23.85], [4.961, 3.664, 23.656], [6.633, 3.318, 13.095], [1.061, 8.857, 21.854], [3.794, 3.589, 20.098], [6.213, 3.668, 25.243], [9.167, 7.111, 20.011], [7.404, 0.543, 13.258], [7.36, 5.418, 25.673], [3.83, 1.88, 21.992], [2.435, 3.664, 23.854], [10.176, 8.917, 25.628], [7.935, 8.786, 20.278], [8.614, 3.768, 16.662], [2.122, 1.91, 25.668], [6.333, 9.121, 21.491], [6.213, 7.168, 25.241], [3.853, 5.42, 21.934], [7.202, 5.65, 18.196], [5.19, 7.173, 21.55], [7.719, 5.412, 20.249], [6.336, 5.421, 21.759], [3.552, 1.913, 24.136], [7.363, 1.92, 25.678], [7.685, 0.17, 23.862], [5.244, 3.615, 21.488], [7.36, 8.92, 25.674], [3.551, 5.416, 24.136], [5.082, 0.195, 21.583], [2.432, 7.164, 23.849], [8.803, 8.919, 24.155], [9.072, 8.801, 22.012], [1.28, 3.593, 19.785], [10.399, 9.12, 17.662], [4.96, 0.167, 23.655], [10.18, 1.91, 25.625], [10.211, 0.157, 23.669], [10.466, 7.14, 21.59], [8.022, 2.089, 20.046], [1.612, 1.338, 14.012], [5.151, 7.163, 11.413], [10.382, 8.217, 11.78], [8.868, 8.634, 14.369], [1.053, 7.207, 15.969], [7.373, 8.192, 12.219], [6.404, 1.778, 15.12], [0.091, 4.878, 15.32], [6.636, 3.695, 19.986], [1.177, 5.396, 21.634], [4.995, 6.503, 16.637], [7.204, 1.562, 18.264], [2.557, 5.418, 19.99], [5.012, 1.495, 12.588], [9.094, 5.455, 22.027], [9.109, 3.85, 20.061], [3.814, 7.243, 20.112], [0.56, 2.897, 17.489], [2.798, 10.474, 15.591], [8.964, 9.567, 12.839], [3.115, 5.604, 18.201], [9.822, 1.957, 18.543], [10.443, 7.342, 17.739], [6.505, 2.782, 16.857], [0.422, 1.805, 15.87], [2.576, 8.959, 18.207], [3.921, 0.132, 19.905], [3.543, 10.417, 17.387], [2.806, 2.645, 14.37], [4.757, 1.289, 17.047], [6.51, 7.373, 17.509], [2.103, 3.766, 16.825]]}, "structure_after_r2SCAN": {"cell_angstrom": [10.5, 10.5, 31.0], "elements": "Si O O O O O Si O O O O O Si Si O Si O O O Si O O O Si O Si Si Si O O Si Si O Si Si Si O O O Si Si O Si O O Si O O O O O Si O Si O O O O Si O Si O Si O O O O O O O O O O O O O O O Hf Hf O O O O O Hf Hf Hf Hf O O O O O O O Hf O Hf Hf O Hf O Hf Hf O O O O O Hf O O O O O O Hf O O O Hf O O Hf Hf O Hf O O Hf O Hf Hf O Hf O O O O O O Hf Hf U O O O O O O O O O O O U O O O O U O U O O U U O O O U O O U O", "tags": "11011111001111111000010010000111011000100000100000101010101000101110011111122212122121211121221121222221222111211212211212111112221221221112221111111111111111111111111111111111", "positions_angstrom": [[9.832, 2.23, 11.517], [10.027, 5.63, 11.311], [5.498, 1.942, 7.891], [2.638, 5.652, 15.193], [0.113, 1.99, 10.123], [3.517, 8.084, 9.759], [2.449, 6.913, 9.524], [5.088, 8.95, 17.582], [8.62, 5.064, 6.791], [3.021, 6.167, 8.097], [0.385, 10.514, 13.831], [8.742, 3.402, 11.129], [4.867, 8.46, 10.528], [6.428, 1.688, 13.46], [5.481, 4.127, 15.348], [8.934, 5.144, 16.009], [6.414, 7.319, 20.179], [2.45, 4.68, 5.888], [6.457, 4.384, 8.12], [3.416, 8.642, 6.352], [3.221, 0.674, 7.531], [8.362, 5.617, 9.311], [1.993, 8.897, 7.148], [6.089, 3.212, 7.068], [6.273, 1.762, 21.474], [8.752, 9.887, 7.413], [2.376, 6.126, 6.582], [6.188, 8.374, 7.903], [5.011, 3.895, 6.065], [3.943, 1.536, 10.03], [0.615, 6.696, 11.834], [4.07, 0.826, 11.51], [9.232, 0.253, 6.114], [8.641, 5.012, 10.794], [1.113, 6.126, 14.954], [0.744, 7.982, 7.674], [3.233, 3.182, 7.884], [9.786, 8.64, 7.586], [1.008, 7.58, 9.188], [7.53, 5.58, 7.907], [8.826, 3.444, 6.692], [0.48, 1.343, 7.731], [0.002, 1.269, 6.171], [3.533, 9.895, 5.322], [2.015, 6.327, 10.997], [3.462, 3.5, 6.284], [7.404, 2.807, 6.221], [4.726, 8.61, 7.285], [8.807, 0.345, 8.732], [3.287, 2.171, 5.377], [5.878, 5.982, 13.559], [3.953, 1.818, 8.432], [0.244, 2.56, 12.791], [2.821, 0.724, 5.924], [0.919, 6.376, 13.403], [9.991, 2.781, 5.764], [2.674, 0.824, 12.308], [9.069, 2.975, 8.234], [6.529, 6.769, 12.257], [6.768, 6.92, 7.485], [9.789, 1.638, 8.791], [0.836, 6.633, 6.744], [6.52, 4.626, 14.124], [7.237, 9.408, 7.239], [4.659, 9.832, 11.324], [9.245, 0.664, 11.668], [5.143, 3.733, 17.798], [3.229, 7.18, 5.671], [1.272, 0.677, 5.41], [7.372, 5.536, 11.646], [7.918, 5.092, 14.772], [6.103, 8.611, 9.489], [3.696, 9.055, 22.206], [2.158, 1.617, 18.436], [8.775, 6.6, 16.764], [10.085, 5.524, 25.821], [2.027, 5.529, 25.86], [7.596, 3.781, 24.052], [2.381, 1.961, 20.432], [0.88, 0.274, 25.44], [8.98, 2.127, 22.138], [10.122, 3.773, 23.863], [2.029, 9.023, 25.86], [7.604, 8.804, 18.435], [4.829, 5.535, 25.802], [10.273, 0.292, 21.759], [3.46, 9.028, 24.325], [10.345, 3.78, 21.733], [3.821, 4.842, 16.456], [8.68, 0.235, 20.428], [4.831, 2.035, 25.803], [1.168, 7.39, 20.097], [10.122, 7.275, 23.864], [4.87, 7.28, 23.843], [0.976, 2.076, 21.95], [1.21, 0.216, 20.377], [8.713, 5.531, 24.348], [0.502, 5.691, 18.277], [8.712, 2.031, 24.347], [0.88, 7.276, 25.442], [7.598, 7.283, 24.052], [6.12, 0.283, 25.435], [4.829, 9.033, 25.799], [2.366, 9.039, 20.564], [0.881, 3.775, 25.442], [2.342, 0.275, 24.042], [4.869, 3.778, 23.847], [6.813, 3.274, 13.29], [0.955, 8.968, 22.066], [3.699, 3.695, 20.261], [6.122, 3.782, 25.435], [9.061, 7.25, 20.159], [7.434, 0.466, 13.338], [7.269, 5.533, 25.865], [3.73, 1.987, 22.174], [2.344, 3.778, 24.045], [10.085, 9.032, 25.819], [7.817, 8.908, 20.462], [8.609, 3.814, 16.911], [2.031, 2.025, 25.86], [6.223, 9.228, 21.681], [6.122, 7.283, 25.432], [3.74, 5.515, 22.096], [7.097, 5.738, 18.441], [5.068, 7.283, 21.731], [7.622, 5.527, 20.451], [6.222, 5.553, 21.964], [3.461, 2.028, 24.328], [7.272, 2.034, 25.87], [7.594, 0.285, 24.053], [5.134, 3.734, 21.672], [7.269, 9.034, 25.866], [3.46, 5.53, 24.327], [4.983, 0.304, 21.768], [2.341, 7.278, 24.04], [8.712, 9.034, 24.346], [8.966, 8.906, 22.203], [1.195, 3.676, 19.976], [10.131, 9.196, 17.813], [4.868, 0.281, 23.846], [10.089, 2.025, 25.816], [10.12, 0.272, 23.861], [10.348, 7.259, 21.767], [7.942, 2.215, 20.195], [1.596, 1.405, 14.078], [5.194, 7.193, 11.464], [10.467, 8.196, 11.862], [9.003, 8.671, 14.441], [0.923, 7.388, 15.982], [7.445, 8.078, 12.4], [6.342, 1.647, 15.164], [-0.009, 5.019, 15.5], [6.562, 3.806, 20.24], [1.084, 5.501, 21.768], [5.094, 6.437, 16.686], [7.089, 1.677, 18.435], [2.446, 5.514, 20.115], [5.133, 1.553, 12.523], [9.006, 5.576, 22.214], [9.037, 3.984, 20.223], [3.677, 7.345, 20.304], [0.473, 2.98, 17.649], [2.674, 10.544, 15.806], [9.018, 9.519, 12.851], [3.246, 5.665, 18.409], [9.781, 2.027, 18.766], [10.53, 7.476, 17.872], [6.415, 2.682, 16.859], [0.368, 1.991, 15.992], [2.313, 9.043, 18.405], [3.805, 0.208, 20.078], [3.409, 10.462, 17.579], [2.79, 2.693, 14.507], [4.708, 1.301, 17.132], [6.382, 7.442, 17.716], [2.115, 3.785, 17.05]]}, "run_times": ["melt and quench of 2 cells with the learned potential PET-MAD, 64 runs (176 atoms): 2,322 to 5,152 s each on 4 vCPUs (AMD EPYC, Intel Xeon).", "r²SCAN relaxation, 127 runs (176 atoms): 468 to 9,899 s each on 16 vCPUs (AMD EPYC, Intel Xeon).", "HSE06 single point, 4 runs (176 atoms): 691 to 1,403 s each on 16 vCPUs (AMD EPYC, Intel Xeon)."]}